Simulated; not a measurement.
{"formula": "Ba2InUS6", "space_group": "P2_1/c", "property": "magnetic ground state among collinear orders", "method": {"name": "r²SCAN+rVV10", "program": "dft", "known_error": "On compounds of Ce, Yb and the actinides in our tests, it told rightly whether a magnet has a net moment or is an antiferromagnet in 29 of 41, and gave moments to 30 of 43 that have no magnetic order. Its competing phases and elements may have used any of our builds. Put on one zero, their energies agreed within 0.13 meV per atom in nine of ten, but about one magnetic run in fifty ended in another state."}, "notes": ["The moments are spins alone, and a site's is that within a sphere whose radius is about 0.4 of its atom's shortest bond.", "A label such as S1 counts that element's sites, in the structure's order.", "The values with spin–orbit coupling rest on a further run, with no atom moved and the spins started along c. All the others leave it out. A small change in an actinide's spin doesn't show that the coupling matters little.", "A partly filled 5f shell has several states in r²SCAN, and a calculation can end in one that is up to 0.1 eV per atom above the lowest, with another gap and another ranking of the magnetic orders.", "The moments on uranium are the spins alone, without the orbital moment, which opposes the spin and is usually as large or larger. The real moments on uranium, and their order, may be quite different, or they may vanish.", "r²SCAN puts the filled 5f levels of uranium too high and the empty ones too low, so the real gap may be much wider than r²SCAN's.", "With spin–orbit coupling a gap in r²SCAN+rVV10 is usually too narrow, so it needn't be nearer the real one than the gap without."], "caution": "Some of these results are doubtful; see the notes after them.", "values": {"magnetic_order": "antiferromagnetic", "kind_of_order_is_decided_in_this_method": true, "net_moment_μB_per_formula_unit": 0.0, "site_moments_μB": {"U": [1.17, -1.17], "S1": [0.04, -0.04], "S2": [0.03, -0.03]}, "with_spin_orbit": {"sizes_of_spin_moments_μB": {"U": 1.07}}, "without_it_on_the_same_k_points": {"sizes_of_spin_moments_μB": {"U": 1.17}}, "list_of_orders": [{"order": "the ground state's order (spins opposed in none of the U–U pairs at 7.09 Å, all at 7.16 Å and none at 7.25 Å)", "energy_meV_per_magnetic_atom": -4.8}, {"order": "spins opposed in all of the U–U pairs at 7.09 Å, half at 7.16 Å and all at 7.25 Å", "energy_meV_per_magnetic_atom": -4.7}, {"order": "spins opposed in none of the U–U pairs at 7.09 Å, half at 7.16 Å and all at 7.25 Å", "energy_meV_per_magnetic_atom": -3.7}, {"order": "spins opposed in all of the U–U pairs at 7.09 Å, all at 7.16 Å and none at 7.25 Å", "energy_meV_per_magnetic_atom": -3.2}, {"order": "parallel spins", "energy_meV_per_magnetic_atom": 0}]}, "structure": {"cell": {"a": 7.095, "b": 7.252, "c": 12.356, "beta": 124.79}, "sites": [["Ba", "4e", 0.2339, 0.0569, 0.7482], ["In", "2a", 0, 0, 0], ["U", "2d", 0.5, 0, 0.5], ["S", "4e", 0.1676, 0.2049, 0.4621], ["S", "4e", 0.2585, 0.7056, 0.4622], ["S", "4e", 0.3238, 0.0076, 0.2501]], "relaxed_in": "r²SCAN+rVV10", "starting_structure": "a calculated one from the Alexandria database"}, "ground_state": {"method": "r²SCAN+rVV10", "program": "dft", "energy_above_hull_meV_per_atom": 0}, "notes_on_the_results": {"notes": ["By their coarse meshes of k-points, the list's energies can be several meV off.", "Spins are parallel out to 7.09 Å, and opposed in all of the U–U pairs at 7.16 Å and in all at 7.19 Å. The spins form alternating (001) layers, 5.1 Å apart. With its spins parallel, the net moment is 1.00 μB per formula unit, which counts the spin outside the spheres too.", "This is the lowest state found from nine collinear starts. The list's distances and energies, per U, are from rougher runs with fewer k-points, on the structure relaxed from parallel spins. With the full k-points, and relaxed only where that promised a gain, this state lies 4.8 meV per U below parallel spins. Relaxing this order promised next to no gain, so its structure is the one to which the parallel start relaxed. The list leaves out further states, from −3.2 up."]}}